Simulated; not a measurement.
{"formula": "Y2Si2O7", "space_group": "P-1", "property": "Seebeck coefficient against doping and temperature", "of": {"carriers": "holes"}, "method": {"name": "Boltzmann equation at a constant relaxation time, on HSE06's bands with spin–orbit coupling, as our own script fitted them to its levels and r²SCAN's", "program": "The DFT code and BoltzTraP2 26.3.1", "known_error": "In our only tests with gaps over 1 eV in r²SCAN, on three oxides and TiCoSb, whose gaps reach 2.2 eV, it fell short of all 14 measured coefficients, typically by a third. Our checks add no k-points between the lines that a note describes, so a value can occasionally be off by several times what they show, above all where many bands cross near an edge, as in a supercell."}, "notes": ["Each mass is that of one parabolic band with as many holes and the same conductivity or Seebeck coefficient.", "While one sign of carrier conducts, the coefficient depends on how the relaxation time changes with energy, and not on its length. The second set of values has scattering in proportion to the density of states, which in doped crystals missed measurements by more, nearly always falling short, and sometimes had the wrong sign.", "Doping only moves the Fermi level in the static crystal's bands, which is crude at 10²¹ per cm³. Phonon drag and polarons are left out, and whether the crystal can be so doped or so heated isn't calculated.", "The remaining notes are on the crystal's structure and ground state.", "A real form can lie above another if it is made at high pressure or temperature. DFT can also misrank two forms, as r²SCAN puts rutile above anatase, and hcp Co above bcc.", "The gap in r²SCAN is typically 20 to 30% too narrow, by our tests."], "caution": "Some of these results are doubtful; see the notes after them.", "values": {"net_doping_per_cm3": [1e+18, 1e+19, 1e+20, 1e+21], "seebeck_coefficient_microvolt_per_K": {"300 K": [716, 517, 318, 117], "600 K": [766, 567, 369, 171], "900 K": [795, 596, 398, 199]}, "seebeck_coefficient_with_scattering_by_density_of_states_microvolt_per_K": {"300 K": [738, 540, 343, 162], "600 K": [803, 604, 406, 208], "900 K": [818, 620, 421, 218]}, "seebeck_coefficient_by_axis_microvolt_per_K": {"best conducting": {"300 K": [721, 522, 323, 119], "600 K": [768, 569, 371, 172], "900 K": [795, 596, 398, 198]}, "second": {"300 K": [696, 498, 300, 110], "600 K": [757, 559, 360, 164], "900 K": [788, 590, 391, 193]}, "third": {"300 K": [null, null, null, null], "600 K": [null, null, null, null], "900 K": [null, null, null, null]}}, "conductivity_over_relaxation_time_1e18_per_ohm_m_s": {"300 K": [0.0014, 0.014, 0.14, 1.1], "600 K": [0.00099, 0.0099, 0.098, 0.88], "900 K": [0.00086, 0.0086, 0.085, 0.8]}, "conductivity_over_relaxation_time_by_axis_1e18_per_ohm_m_s": {"best conducting": {"300 K": [0.0033, 0.033, 0.33, 2.7], "600 K": [0.0024, 0.024, 0.24, 2.1], "900 K": [0.0021, 0.021, 0.21, 1.9]}, "second": {"300 K": [0.00088, 0.0087, 0.084, 0.6], "600 K": [0.00056, 0.0056, 0.055, 0.48], "900 K": [0.00046, 0.0046, 0.046, 0.42]}, "third": {"300 K": [null, null, null, null], "600 K": [null, null, null, null], "900 K": [null, null, null, null]}}, "fermi_level_below_the_valence_band_top_eV": {"300 K": [-0.17, -0.11, -0.05, 0.02], "600 K": [-0.38, -0.26, -0.14, -0.01], "900 K": [-0.6, -0.42, -0.24, -0.05]}, "conductivity_mass_in_electron_masses": {"300 K": [20, 20, 20, 25], "600 K": [28, 28, 29, 32], "900 K": [33, 33, 33, 35]}, "seebeck_mass_in_electron_masses": {"300 K": [5.6, 5.6, 5.5, 4.4], "600 K": [4.1, 4.1, 4.1, 3.7], "900 K": [3.4, 3.4, 3.4, 3.2]}, "highest_power_factor_over_relaxation_time_1e10_W_per_m_K2_s": {"300 K": 2.0, "600 K": 2.6, "900 K": 3.2}, "doping_at_that_power_factor_per_cm3": {"300 K": 4e+20, "600 K": 8e+20, "900 K": 1e+21}, "seebeck_coefficient_at_that_power_factor_microvolt_per_K": {"300 K": 192, "600 K": 187, "900 K": 199}, "gap_of_these_bands_eV": 6.54}, "structure": {"cell": {"a": 6.608, "b": 6.637, "c": 12.031, "alpha": 94.32, "beta": 91.03, "gamma": 91.83}, "sites": [["Y", "2i", 0.0496, 0.328, 0.1155], ["Y", "2i", 0.1168, 0.0909, 0.3584], ["Y", "2i", 0.3278, 0.8264, 0.1086], ["Y", "2i", 0.3693, 0.219, 0.6332], ["Si", "2i", 0.1442, 0.6262, 0.3808], ["Si", "2i", 0.1549, 0.1486, 0.8844], ["Si", "2i", 0.3775, 0.7251, 0.5947], ["Si", "2i", 0.4882, 0.6659, 0.8247], ["O", "2i", -0.0001, 0.6671, 0.0816], ["O", "2i", 0.0026, 0.9858, 0.8145], ["O", "2i", 0.0372, 0.2283, 0.5753], ["O", "2i", 0.0738, 0.4176, 0.3122], ["O", "2i", 0.2274, 0.9041, 0.6233], ["O", "2i", 0.2318, 0.0841, 0.0041], ["O", "2i", 0.288, 0.7811, 0.3136], ["O", "2i", 0.2863, 0.5741, 0.4897], ["O", "2i", 0.3003, 0.7058, 0.9057], ["O", "2i", 0.3478, 0.212, 0.8141], ["O", "2i", 0.3548, 0.488, 0.1261], ["O", "2i", 0.3823, 0.1373, 0.2114], ["O", "2i", 0.402, 0.569, 0.6947], ["O", "2i", 0.4142, 0.1732, 0.447]], "relaxed_in": "r²SCAN", "starting_structure": "a measured one from the Crystallography Open Database"}, "ground_state": {"method": "r²SCAN", "program": "dft", "energy_above_hull_meV_per_atom": 7, "magnetic_order": "none"}, "notes_on_the_results": {"notes": ["The holes are so heavy that they may hop rather than move in bands, which the calculation assumes.", "The bands are r²SCAN's, corrected by a fit to HSE06's own levels at 36 k-points. Near the edges the fit misses a point that is left out of it by about 2 meV, on average.", "The bands have a gap of 6.54 eV, against a gap of 5.47 eV in r²SCAN with spin–orbit coupling.", "Within 0.3 eV of their top, the valence bands have maxima at the zone-boundary point k = (0, 0.5, −0.5) (one valley) and at the zone-boundary point k = (0.5, 0, −0.5) (one valley, 0.13 eV lower). Here k is in the reciprocal axes of the conventional cell. Valleys with a barrier of under 15 meV between them count as one. Where two bands cross, the interpolation can make the crossing look like a valley.", "The sums count the calculated bands' states within 1.2 eV of the band edges, with BoltzTraP2's limit on the Fermi function's argument (fd._FD_XMAX) set to 60. For the second set, our script finds the mean squared velocity at each energy in bins of 0.005 meV, on up to eight randomly shifted k-meshes.", "BoltzTraP2 interpolated the bands from 398 k-points that symmetry leaves distinct, and misses further points near the edges by about 1 meV. The crystal's lattice planes lie up to 12.0 Å apart, so each k-point near a band edge was put on a line of 12 across the zone, at right angles to those planes. As a check, the sums were repeated with lines of half as many, and with a Fourier series that is smoother from one line to the next, each time with other random shifts. That changes the given tables of Seebeck coefficients and conductivities by 4% or less, with a coefficient's size taken as at least 86 μV/K and at most 500. The values along an axis are null wherever it conducts under 2% as well as the best, since the fit's errors of a few meV can exceed the bands' own dispersion along it.", "The values without an axis are for grains of all orientations side by side. In so low a symmetry the axes are the conductivity's principal ones, which are found anew at each doping and temperature. It can conduct under 5% as well along the third as it does at best, so the coefficient there is of little use.", "The highest power factor is sought among the dopings of 10¹⁷ to 10²¹ per cm³ that give the coefficient the carriers' own sign, and leave the Fermi level within 0.5 eV of the gap. At 900 K it is still rising at one of those limits.", "The remaining notes are on the crystal's structure and ground state.", "The crystal lies 7 meV per atom above another structure of this formula, a measured one (COD 2013549) in space group C2/m."]}, "run_times": {"this_property": ["r²SCAN+SOC single point with band energies, 6 runs (44 atoms, 18 k-points): from 31 s (bands at 6 k-points) to 85 s (bands at 46 k-points) on 16 vCPUs (AMD EPYC), summing to 5.5 min.", "Gaussian-process model of a hybrid's correction to the bands, 3 runs: 1 to 2 s each on 4 vCPUs (AMD EPYC), summing to 5 s.", "HSE06+SOC single point with band energies, 5 runs (44 atoms, 8 k-points, bands at 6 k-points, light settings): 2.2 to 2.6 min each on 32 vCPUs (AMD EPYC), summing to 12 min.", "r²SCAN+SOC single point with band energies, 6 runs (44 atoms, 18 k-points): from 3.1 min to 6.7 min (both of those: bands at 50 k-points) on 16 vCPUs (Intel Xeon), summing to 26 min.", "BoltzTraP2, band interpolation and Boltzmann transport, 3 runs (44 atoms, 25 bands): from 17 s (221 irreducible k-points) to 23 s (398 irreducible k-points) on 4 vCPUs (AMD EPYC), summing to 59 s.", "BoltzTraP2, band interpolation and search for valleys (44 atoms, 25 bands, 106 irreducible k-points): 2 s on 4 vCPUs (AMD EPYC).", "Together these used 15 vCPU-hours."]}}